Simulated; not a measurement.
{"formula": "In2O3", "space_group": "Ia-3", "property": "relaxed structure and ground state", "method": {"name": "revPBE+D3", "program": "dft", "in_general": "The crystal is relaxed with density functional theory in a plane-wave PAW code, using revPBE+D3, with spin. That is revPBE, a GGA functional, with the D3(BJ) correction for dispersion forces. DFT starts from a learned potential's guess (PET-MAD or PET-OMat) where that lies near the starting structure, and from the starting structure too where the guess goes far. A few collinear magnetic orders are tried wherever a moment survives, and the relaxation keeps the starting symmetry unless such an order lowers it. All this is at 0 K, for perfectly ordered crystals, without zero-point energy, spin–orbit coupling or a Hubbard U."}, "values": {"volume_Å3_per_atom": 13.4, "density_g_per_cm3": 6.88, "formation_energy_eV_per_atom": -1.562, "band_gap_eV": 1.1, "least_direct_gap_eV": 1.1, "magnetic_order": "none"}, "structure": {"cell": {"a": 10.235}, "sites": [["In", "8a", 0, 0, 0], ["In", "24d", 0.2838, 0, 0.25], ["O", "48e", 0.0953, 0.1406, 0.6318]], "relaxed_in": "revPBE+D3", "starting_structure": "a measured one from the Crystallography Open Database", "before_relaxation": {"space_group": "Ia-3", "cell": {"a": 10.117}, "sites": [["In", "8a", 0, 0, 0], ["In", "24d", 0.2837, 0, 0.25], ["O", "48e", 0.0942, 0.1412, 0.6296]]}}, "measured": ["Measured at an unlisted temperature: a = 10.117 Å (Marezio, Acta Crystallographica, 1966; COD 2310009). The relaxed volume is 3.5% larger. In the measured cell, the relaxed fractional coordinates put every atom within 0.03 Å of its measured place."], "notes_on_the_results": {"notes": ["Relaxed In₂O₃: space group Ia-3, 40 atoms in the primitive cell, 13.40 Å³ per atom, 6.88 g/cm³", "Neighbours: In1 has 6 O at 2.20 Å [InO₆ octahedron, angles 81 to 99°]. In2 has 6 O (2 at 2.15, 2 at 2.22 and 2 at 2.25 Å). O has 4 In at 2.15 to 2.25 Å. The shortest In–In distance is 3.38 Å.", "Formation energy: −1.562 eV per atom, from fcc In (space group Fm-3m, not its usual form) and O₂ molecules.", "Magnetism: no moments survive from a start with parallel spins.", "Band gap (revPBE+D3): 1.10 eV, direct, at Γ."]}, "run_times": {"this_calculation": ["The learned potential PET-MAD, first guess at the structure, which DFT may not use (40 atoms): 16 s on 4 vCPUs (Intel Xeon).", "revPBE+D3 single point, 2 runs (40 atoms): 12 s (5×5×5 k-mesh) and 25 s (3×3×3 k-mesh, spin-polarised) on 4 vCPUs (AMD EPYC).", "revPBE+D3 relaxation (40 atoms, 3×3×3 k-mesh, 4 steps): 15 s on 16 vCPUs (AMD EPYC).", "revPBE+D3 single point with band energies (40 atoms, 3×3×3 k-mesh, bands at 25 k-points): 15 s on 16 vCPUs (Intel Xeon).", "revPBE+D3 single point with band energies (40 atoms, 3×3×3 k-mesh, bands at 2 k-points): 8 s on 4 vCPUs (AMD EPYC).", "s-dftd3, D3 dispersion energies at several volumes (40 atoms): 1 s on 4 vCPUs (AMD EPYC).", "Together these used 12 vCPU-minutes."]}}